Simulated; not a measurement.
{"formula": "Sr10(PO4)6S", "space_group": "P-3", "property": "lattice thermal conductivity", "of": {"temperature_K": 600}, "method": {"name": "the phonons' Boltzmann equation with three-phonon, four-phonon and isotope scattering, and wave-like tunnelling between branches, on forces from r²SCAN", "program": "The DFT code, phono3py 4.13 and FourPhonon 1.3, with our own scripts for the force constants", "known_error": "In our tests near 300 K, some in PBEsol, crystals that were too anharmonic for this method or had imaginary modes came out at 0.3 to 4 times the measured value."}, "notes": ["An element's sites are numbered in the order in which the structure lists them.", "Wavevectors q are in the reciprocal axes of the conventional cell.", "The remaining notes are on the crystal's structure and ground state.", "The gap in r²SCAN is typically 20 to 30% too narrow, by our tests."], "caution": "Some of these results are doubtful; see the notes after them.", "structure": {"cell": {"a": 9.825, "c": 7.216}, "sites": [["Sr", "2d", "1/3", "2/3", 0.0192], ["Sr", "2d", "1/3", "2/3", 0.5212], ["Sr", "6g", 0.0133, 0.2584, 0.7583], ["P", "6g", 0.0299, 0.3993, 0.2527], ["O", "6g", 0.0661, 0.312, 0.4056], ["O", "6g", 0.0999, 0.3813, 0.0694], ["O", "6g", 0.1135, 0.5778, 0.2936], ["O", "6g", 0.1495, 0.6697, 0.7613], ["S", "1a", 0, 0, 0]], "relaxed_in": "r²SCAN", "starting_structure": "a measured one from the Crystallography Open Database"}, "values": {"conductivity_W_per_m_K": null}, "ground_state": {"method": "r²SCAN", "program": "dft", "energy_above_hull_meV_per_atom": 0, "magnetic_order": "none"}, "notes_on_the_results": {"notes": ["The conductivity isn't settled, since the calculation gives its phonons a mean width of 12.2% of their frequencies, which is too wide for the method, whose limit is 8%. That width may be the method's error, since the crystal has stiff bonds, with phonons up to 1107 cm⁻¹, and where such bonds swing, as in a molecular ion, this method can overstate four-phonon scattering. Without four-phonon scattering, whose calculated rates are unsure once they are so high, the mean width would be 5.3%. The fitted force constants give no imaginary phonon.", "The solution itself came to 0.78 W/(m K), as a mean over directions. That and the figures below may be far off, and count as no values. In our tests, crystals that were too anharmonic mostly came out at 0.4 to 0.9 times their measured conductivities, but CuI at 4 times. The force constants were fitted to the forces in 48 randomly displaced supercells, with Born charges found by perturbation theory with r²SCAN.", "By direction, the solution came to 0.72 W/(m K) in the plane of a and b, and 0.88 along c.", "The heat capacity is 2.50 MJ/(m³ K). In displacements as large as classical thermal motion's, the cubic forces are 20% of the harmonic ones. The strongest bonds set that figure, which says little of a loosely held atom. Over all the modes, most of which carry little heat, the phonons' widths are on average 12.2% of their frequencies, and would be 5.3% without four-phonon scattering. Four-phonon collisions make 43% of the scattering of those that carry the heat.", "Half of the heat is carried by phonons below 61 cm⁻¹, and nine tenths below 204, in a spectrum that reaches 1107 and whose widest gap runs from 594 to 938. Half is carried by free paths of over 4.1 nm, in modes that hold 0.35% of the heat capacity. Half is carried by phonons that are faster than 2.6 km/s, and half by those that live longer than 1.00 ps. These medians follow whichever modes still carry the heat, so more scattering can raise them.", "By frequency, in steps of 100 cm⁻¹ from zero, the shares of the heat are 76, 14, 3, 0, 1 and 3%, with 3% above 600. By branch, counted from the lowest at each wavevector, the first 6 carry 14, 20, 3, 3, 2 and 1%, and the other 117 together 56%.", "These are the 8 modes with the largest shares of the heat on this mesh of 125 wavevectors, each with its number of equivalent wavevectors, its frequency, speed and lifetime, and their joint share: branch 7 at q = (0, 0, 1/5), ×2, 55 cm⁻¹, 5.7 km/s, 2.7 ps, 9.6%; branch 2 at q = (1/5, 0, 0), ×6, 24 cm⁻¹, 2.9 km/s, 3.5 ps, 7.0%; branch 7 at q = (0, 1/5, 1/5), ×6, 71 cm⁻¹, 4.9 km/s, 1.1 ps, 6.6%; branch 7 at q = (1/5, 0, 1/5), ×6, 69 cm⁻¹, 4.8 km/s, 0.98 ps, 5.5%; branch 1 at q = (1/5, 0, 0), ×6, 23 cm⁻¹, 2.6 km/s, 2.9 ps, 4.8%; branch 2 at q = (1/5, 0, 1/5), ×6, 38 cm⁻¹, 3.0 km/s, 1.9 ps, 4.2%; branch 2 at q = (0, 0, 1/5), ×2, 29 cm⁻¹, 2.9 km/s, 4.5 ps, 4.0%; branch 1 at q = (0, 0, 1/5), ×2, 29 cm⁻¹, 2.9 km/s, 4.5 ps, 4.0%. The modes nearest Γ also stand for the longer waves that the mesh misses, so their shares, and those of the lowest frequencies, depend on the mesh. The four-phonon rates are sampled at random, so the lifetime and share of a mode that is scattered mostly that way can be far off.", "It would be 32% higher without four-phonon scattering, the same with one isotope of each element, and the same by relaxation times. Tunnelling between modes gives 71% of it, or 0.55 W/(m K), which is left out of the shares of the heat above. Our own correction for the longest sound waves, which phono3py's mesh samples poorly, gives 6% of the conductivity. In grains of 100 nm, whose walls scatter every phonon, it is 0.76 W/(m K), or 97% as much. That includes 0.55 W/(m K) of tunnelling, which was calculated again with the walls' scattering added to the modes' widths. Of the heat in those grains, tunnelling aside, half is carried below 68 cm⁻¹ and nine tenths below 216, and the lowest three branches carry 36%. With tunnelling, the conductivity within such a grain is 0.72 W/(m K) along a, 0.72 along b and 0.85 along c. Tunnelling isn't calculated again for the mean values without four-phonon scattering and with one isotope of each element, but is held at 0.55 W/(m K).", "By the fitted force constants, the lowest optical mode at Γ is 40 cm⁻¹, moving the atoms mostly perpendicular to c, with 56% of its kinetic energy on Sr (33% on Sr2 and 20% on Sr3) and 40% on O (21% on O1); and the lowest mode of the waves that double the cell, at M, is 39 cm⁻¹, with 52% of its kinetic energy on Sr (34% on Sr3 and 16% on Sr2) and 38% on O (24% on O1). Under 40 cm⁻¹ the fit can be off by tens of cm⁻¹, and can hide a weak instability. A mode can be low because its atoms are heavy, so these shares needn't show which atom is held most loosely.", "At 600 K its phonons are strongly damped. Heat then also shifts their frequencies, which is left out, and can change the value by a third or more. The widths and the four-phonon share may be too high, and the conductivity too low, since the crystal has stiff bonds, with phonons up to 1107 cm⁻¹, and where such bonds swing, as in a molecular ion, this method can overstate four-phonon scattering.", "A separate calculation of its harmonic spectrum, by frozen waves, found no imaginary mode at its own wavevectors."]}, "run_times": {"this_property": ["Drawing of randomly displaced supercells: 4 s on 4 vCPUs (AMD EPYC).", "r²SCAN single point, 52 runs: from 13 s (123 atoms, 2 k-points) to 41 s (205 atoms, 2 k-points) on 16 vCPUs (AMD EPYC), summing to 21 min.", "r²SCAN DFPT permittivity and Born charges with their ground state (41 atoms, 18 k-points, further k-points of its own for the field's response): 36 s on 16 vCPUs (AMD EPYC).", "phono3py and FourPhonon, phonon Boltzmann transport with three-phonon scattering and randomly sampled four-phonon processes, after a fit of force constants to given forces (41 atoms, 125 three-phonon q-points): 9.4 min on 16 vCPUs (AMD EPYC).", "Together these used 8.2 vCPU-hours."]}}